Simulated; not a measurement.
{"formula": "LaFe4Al8", "space_group": "I4/mmm", "property": "electric field gradients and quadrupole couplings", "method": {"name": "r²SCAN", "program": "dft", "known_error": "In our tests on 74 crystals, none a known magnet or with a U, 83 quadrupole couplings lay typically 10% from the measured ones, but small ones can be far off, and in four salts with nearly degenerate d orbitals Fe's Mössbauer splittings were mostly 1.6 to 3 times too large."}, "notes": ["The gradients are for atoms at rest. Vzz is the tensor's principal value of largest size. A coupling is the size of eQVzz/h, for the isotope's tabulated quadrupole moment Q (Stone, IAEA, INDC(NDS)-0833, 2021). A site's number counts its element's sites in the structure's order.", "The remaining notes are on the crystal's structure and ground state.", "r²SCAN can give a metal moments that are too large, or that the real one lacks, and can choose the wrong order."], "caution": "Some of these results are doubtful; see the notes after them.", "values": {"sites": {"La": {"Vzz_1e21_V_per_m2": 10.7, "asymmetry": 0.14, "isotope": "139La", "quadrupole_coupling_size_MHz": 53.3, "highest_NQR_line_MHz": 11.4}, "Fe": {"Vzz_1e21_V_per_m2": -3.4, "asymmetry": 0.61}, "Al1": {"Vzz_1e21_V_per_m2": 2.01, "asymmetry": 0.58, "isotope": "27Al", "quadrupole_coupling_size_MHz": 7.14, "highest_NQR_line_MHz": 2.03}, "Al2": {"Vzz_1e21_V_per_m2": 2.95, "asymmetry": 0.61, "Vzz_axis": "at right angles to c", "isotope": "27Al", "quadrupole_coupling_size_MHz": 10.5, "highest_NQR_line_MHz": 2.95}}}, "structure": {"cell": {"a": 8.9, "c": 5.014}, "sites": [["La", "2a", 0, 0, 0], ["Fe", "8f", 0.25, 0.25, 0.25], ["Al", "8i", 0.3468, 0, 0], ["Al", "8j", 0.2712, 0.5, 0]], "relaxed_in": "r²SCAN", "starting_structure": "a calculated one from the Materials Project"}, "ground_state": {"method": "r²SCAN", "program": "dft", "energy_above_hull_meV_per_atom": 0, "magnetic_order": "antiferromagnetic"}, "notes_on_the_results": {"notes": ["By Löwdin's projections, Al1's p orbital along the axis of Vzz holds 0.67 electrons, and the two across it 0.82 each on average; Al2's p orbital along the axis of Vzz holds 0.66 electrons, and the two across it 0.84 each on average. These counts move charge from anions to cations, so they compare only between sites with like neighbours, and to about 0.03 electron. So small an imbalance says little about the gradient.", "At La and Fe, a coarser mesh of k-points may change the gradient by up to a quarter, or by 0.04 × 10²¹ V/m² where it is small.", "The gradients are those of the magnetic state, whose order, uneven filling of the orbitals or slight distortion can give a site a gradient or an asymmetry that the structure's symmetry forbids. Where it makes a site's atoms differ, the largest is given. Vzz runs from −1.79 to +2.01 at Al1 and from +2.56 to +2.95 at Al2. An NQR line leaves out the hyperfine field of that order, which would split it."]}, "run_times": {"this_property": ["r²SCAN single point with electric field gradients, 2 runs (26 atoms, spin-polarised): 17 s (128 k-points) and 34 s (250 k-points) on 16 vCPUs (AMD EPYC).", "r²SCAN single point (26 atoms, 250 k-points, spin-polarised): 29 s on 16 vCPUs (AMD EPYC).", "Together these used 21 vCPU-minutes."]}}